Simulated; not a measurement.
{"formula": "Ti2CoPt9", "space_group": "P4/mmm", "property": "electric field gradients and quadrupole couplings", "method": {"name": "r²SCAN", "program": "dft", "known_error": "These runs use the DFT code's usual PAW data, as the ground state did."}, "notes": ["The gradients are for atoms at rest. Vzz is the tensor's principal value of largest size. A coupling is the size of eQVzz/h, for the isotope's tabulated quadrupole moment Q (Stone, IAEA, INDC(NDS)-0833, 2021). A site's number counts its element's sites in the structure's order.", "Spin–orbit coupling is left out, which can move the gradients at and beside Pt. In our tests it moved some heavy elements' by next to nothing, and Bi's in Bi₂Se₃ by over half.", "The gradients are those of the magnetic state, whose order, uneven filling of the orbitals or slight distortion can give a site a gradient or an asymmetry that the structure's symmetry forbids. Where it makes a site's atoms differ, the largest is given. An NQR line leaves out the hyperfine field of that order, which would split it.", "The remaining notes are on the crystal's structure and ground state.", "r²SCAN can give a metal moments that are too large, or that the real one lacks, and can choose the wrong order."], "caution": "Some of these results are doubtful; see the notes after them.", "values": {"sites": {"Ti": {"Vzz_1e21_V_per_m2": 0.37, "asymmetry": 0.07, "isotope": "49Ti", "quadrupole_coupling_size_MHz": 2.22, "highest_NQR_line_MHz": 0.476}, "Co": {"Vzz_1e21_V_per_m2": -2.76, "asymmetry": 0.79, "isotope": "59Co", "quadrupole_coupling_size_MHz": 28.1, "highest_NQR_line_MHz": 5.61}, "Pt1": {"Vzz_1e21_V_per_m2": -1.86, "asymmetry": 0.67, "Vzz_axis": "along c"}, "Pt2": {"Vzz_1e21_V_per_m2": -5.48, "asymmetry": 0.28, "Vzz_axis": "at right angles to c"}, "Pt3": {"Vzz_1e21_V_per_m2": -7.73, "asymmetry": 0.09, "Vzz_axis": "along c"}, "Pt4": {"Vzz_1e21_V_per_m2": -5.72, "asymmetry": 0.16, "Vzz_axis": "at right angles to c"}}}, "structure": {"cell": {"a": 3.907, "c": 11.696}, "sites": [["Ti", "2g", 0, 0, 0.3271], ["Co", "1a", 0, 0, 0], ["Pt", "1c", 0.5, 0.5, 0], ["Pt", "2e", 0, 0.5, 0.5], ["Pt", "2h", 0.5, 0.5, 0.3339], ["Pt", "4i", 0, 0.5, 0.1676]], "relaxed_in": "r²SCAN", "starting_structure": "a calculated one from the Alexandria database"}, "ground_state": {"method": "r²SCAN", "program": "dft", "energy_above_hull_meV_per_atom": 0, "magnetic_order": "antiferromagnetic", "kind_of_order_is_decided_in_this_method": false}, "notes_on_the_results": {"notes": ["By Löwdin's projections in the DFT code, Pt2's d orbitals hold 8.96 electrons, and dxy + dx²−y² − (dxz + dyz)/2 − dz² is +0.04, with z along the axis of Vzz; Pt3's d orbitals hold 8.95 electrons, and dxy + dx²−y² − (dxz + dyz)/2 − dz² is +0.02, with z along the axis of Vzz; Pt4's d orbitals hold 8.96 electrons, and dxy + dx²−y² − (dxz + dyz)/2 − dz² is +0.04, with z along the axis of Vzz. These counts move charge from anions to cations, so they compare only between sites with like neighbours, and to about 0.03 electron. A positive imbalance makes Vzz more positive, but uneven p orbitals, which aren't counted, often outweigh it.", "The gradient at Pt1, Pt2, Pt3 and Pt4 is what is left of large parts that cancel.", "At Ti and Co, a coarser mesh of k-points may change the gradient by up to a quarter, or by 0.04 × 10²¹ V/m² where it is small.", "We haven't compared a gradient at Pt1, Pt2, Pt3 and Pt4 with measurement, so the known error doesn't cover it.", "The remaining notes are on the crystal's structure and ground state.", "The magnetic order is undecided, since the states that were compared may fill their orbitals differently.", "In its magnetic order, a distortion shifts atoms by up to 0.02 Å, which is averaged out in the structure that is given."]}, "run_times": {"this_property": ["r²SCAN single point with electric field gradients (24 atoms, 528 k-points, spin-polarised): 7.0 min on 16 vCPUs (Intel Xeon).", "r²SCAN single point with electric field gradients on a coarser k-mesh as a check (24 atoms, 270 k-points, spin-polarised): 3.2 min on 16 vCPUs (Intel Xeon).", "r²SCAN single point (24 atoms, 270 k-points, spin-polarised): 92 s on 16 vCPUs (AMD EPYC).", "Together these used 3.1 vCPU-hours."]}}